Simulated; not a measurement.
{"formula": "K2CaCd2O4", "space_group": "C2/m", "property": "electric field gradients and quadrupole couplings", "method": {"name": "r²SCAN", "program": "dft", "known_error": "In our tests on 74 crystals, 83 quadrupole couplings of various elements lay typically 10% from the measured ones, and within 25% four times in five, though small ones can be far off."}, "notes": ["The gradients are for atoms at rest. Vzz is the tensor's principal value of largest size. A coupling is the size of eQVzz/h, for the isotope's tabulated quadrupole moment Q (Stone, IAEA, INDC(NDS)-0833, 2021). A site's number counts its element's sites in the structure's order.", "The remaining notes are on the crystal's structure and ground state.", "The gap of an oxide of Zn, Cd, In or tetravalent Sn in r²SCAN is often half the real one."], "caution": "Some of these results are doubtful; see the notes after them.", "values": {"sites": {"K": {"Vzz_1e21_V_per_m2": 3.37, "asymmetry": 0.79, "Vzz_axis": "at 23° to its shortest bond (to O)", "isotope": "39K", "quadrupole_coupling_size_MHz": 4.91, "highest_NQR_line_MHz": 2.7}, "Ca": {"Vzz_1e21_V_per_m2": 2.55, "asymmetry": 0.83, "isotope": "43Ca", "quadrupole_coupling_size_MHz": 2.51, "highest_NQR_line_MHz": 0.498}, "Cd": {"Vzz_1e21_V_per_m2": -20.0, "asymmetry": 0.3}, "O1": {"Vzz_1e21_V_per_m2": 4.48, "asymmetry": 0.14, "isotope": "17O", "quadrupole_coupling_size_MHz": 2.77, "highest_NQR_line_MHz": 0.828}, "O2": {"Vzz_1e21_V_per_m2": 8.85, "asymmetry": 0.05, "isotope": "17O", "quadrupole_coupling_size_MHz": 5.48, "highest_NQR_line_MHz": 1.64}}}, "structure": {"cell": {"a": 12.537, "b": 3.616, "c": 8.794, "beta": 127.43}, "sites": [["K", "4i", 0.1843, 0, 0.7959], ["Ca", "2a", 0, 0, 0], ["Cd", "4i", 0.3742, 0, 0.6248], ["O", "4i", 0.2167, 0, 0.3217], ["O", "4i", 0.4356, 0, 0.1122]], "relaxed_in": "r²SCAN", "starting_structure": "a calculated one from the Alexandria database"}, "ground_state": {"method": "r²SCAN", "program": "dft", "energy_above_hull_meV_per_atom": 22, "magnetic_order": "none"}, "notes_on_the_results": {"notes": ["Where the asymmetry is near 1, Vzz's sign and axis say little."]}, "run_times": {"this_property": ["r²SCAN single point with electric field gradients (9 atoms, 240 k-points): 16 s on 4 vCPUs (AMD EPYC)."]}}